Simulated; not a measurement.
{"formula": "NaSn2MoF8", "space_group": "P-1", "property": "relaxed structure and formation energy", "method": {"name": "r²SCAN+U (U = 2.7 eV on Mo)", "program": "dft", "known_error": "On oxides and halides with a U in our tests, it missed measured formation enthalpies by 0.03 eV per atom and volumes by 1% on average. Its competing phases and elements may have used any of our builds. Put on one zero, their energies agreed within 0.13 meV per atom in nine of ten, but about one magnetic run in fifty ended in another state."}, "notes": ["DFT took every step of the relaxation. No distortion of lower symmetry was looked for, except any that an order of spins or orbitals brings, so the crystal may be unstable against one.", "The values with spin–orbit coupling rest on a further run, with no atom moved and the spins started along c. All the others leave it out.", "The hull is built from a list of measured and predicted phases of these elements, in the same method. Most of those were relaxed by a learned potential and then loosely by DFT, which in a few left the potential's cell as it was.", "The energies of the metals with a U, and of O₂, F₂ and Cl₂, each have a shift that is fitted to measured formation enthalpies.", "In our tests on fluorides of Cr and Co, the method favoured the metal's higher valence by about 0.2 eV per metal atom, which bears on the energy above the hull.", "A label such as F1 counts that element's sites, in the structure's order.", "The formation energy is relative to bcc Na, grey Sn, Mo's fitted energy and F₂'s fitted energy.", "Our list of phases has no other structure of this formula, so none was compared.", "The gap in r²SCAN+U may be too narrow, but a U on Mo or W can also open a gap in a crystal that is really a metal.", "r²SCAN+U can choose the wrong magnetic order, or give one to a crystal that really has none."], "caution": "Some of these results are doubtful; see the notes after them.", "values": {"formation_energy_eV_per_atom": -2.621, "energy_above_hull_meV_per_atom": 42, "band_gap_eV": 3.35, "gap_is_direct": true, "least_direct_gap_eV": 3.35, "density_g_per_cm3": 4.25, "volume_Å3_per_atom": 16.53, "magnetic_order": "ferromagnetic", "kind_of_order_is_decided_in_this_method": false, "net_moment_μB_per_formula_unit": 3.0, "formation_energy_with_spin_orbit_eV_per_atom": -2.615, "band_gap_with_spin_orbit_eV": 3.34, "dimensions_of_bonding": 3, "is_polar": false, "nearest_neighbours_Å": {"Mo–F": 2.05, "Sn–F": 2.08, "Na–F": 2.18}, "neighbours": {"Na": "4 F (2 at 2.18 and 2 at 2.20 Å) [NaF₄ square, angles 81 to 99°]", "Sn": "5 F at 2.08 to 2.55 Å", "Mo": "6 F (2 at 2.05, 2 at 2.07 and 2 at 2.10 Å) [MoF₆ octahedron, angles 86 to 94°]", "F1 and F3": "1 Sn at 2.08 to 2.25 Å and 1 Mo at 2.07 to 2.10 Å (Sn–F–Mo 142 to 152°)", "F2": "1 Mo at 2.05 Å, 1 Na at 2.18 Å and 1 Sn at 2.55 Å", "F4": "2 Sn at 2.15 and 2.33 Å and 1 Na at 2.20 Å"}, "shortest_distances_of_other_pairs_Å": {"Na–Sn": 3.36, "Sn–Sn": 3.68, "Na–Mo": 3.94}, "lowest_mixture_of_other_formulas": [{"formula": "NaSn2F5", "space_group": "P4_2/nbc", "share_of_atoms": 0.667, "formation_energy_eV_per_atom": -2.597, "structure_is_from": "the Materials Project"}, {"formula": "MoF3", "space_group": "R-3c", "share_of_atoms": 0.333, "formation_energy_eV_per_atom": -2.795, "structure_is_from": "the Materials Project"}], "energy_above_that_mixture_meV_per_atom": 42}, "structure": {"cell": {"a": 5.556, "b": 5.395, "c": 7.889, "alpha": 68.1, "beta": 65.15, "gamma": 76.93}, "sites": [["Na", "1a", 0, 0, 0], ["Sn", "2i", 0.4298, 0.4737, 0.7996], ["Mo", "1b", 0, 0, 0.5], ["F", "2i", 0.3564, 0.1886, 0.3483], ["F", "2i", 0.0812, -0.1348, 0.752], ["F", "2i", 0.2281, 0.6612, 0.4381], ["F", "2i", 0.2986, 0.6651, 0.0489]], "relaxed_in": "r²SCAN+U (U = 2.7 eV on Mo)", "before_relaxation": {"source": "a calculated one from the Alexandria database", "space_group": "P-1", "cell": {"a": 5.179, "b": 5.281, "c": 7.501, "alpha": 89.72, "beta": 87.98, "gamma": 89.84}, "sites": [["Na", "1a", 0, 0, 0], ["Sn", "2i", 0.478, 0.5122, 0.7532], ["Mo", "1b", 0, 0, 0.5], ["F", "2i", 0.1668, 0.209, 0.282], ["F", "2i", 0.2265, 0.1278, 0.7114], ["F", "2i", 0.2622, 0.7037, 0.4425], ["F", "2i", 0.3092, 0.6876, 0.0494]]}}, "notes_on_the_results": {"notes": ["The lowest orders that were compared lie within 1 meV per magnetic atom of each other, so in this method the crystal would order only below about 10 K, if at all, unless other pairs of spins couple more strongly.", "The crystal's relaxation moved far from the starting structure.", "Through its 4 F, Na shares edges with 2 Sn, and corners with 2 Sn and 2 Mo. Through its 5 F, Sn shares edges with 1 Na and 1 Sn, and corners with 1 Na and 3 Mo. Through its 6 F, Mo shares corners with 2 Na and 6 Sn.", "Started from a learned potential's guess instead, DFT relaxes the crystal into another form, which isn't clearly lower.", "The magnetic order is undecided, since the lowest states are too close to rank with confidence.", "The gap depends on the order: in r²SCAN+U and on the same k-points, another state, with opposed spins and no net moment, has a gap that is 0.12 eV wider.", "Occupations of the d shells' natural orbitals, out of 1 for each spin, with U = 2.7 eV on Mo: Mo, majority 0.98 × 3, 0.24, 0.22 and minority 0.21, 0.19, 0.09, 0.08 × 2.", "The band gap is direct, at the zone-boundary point k = (0, 0.5, 0). Both edges of the gap belong to the majority spin. Here k is in the reciprocal axes of the conventional cell."]}, "run_times": {"relaxation_and_ground_state": ["The learned potential PET-MAD, first guess at the structure, which DFT may not use (12 atoms): 16 s on 4 vCPUs (Intel Xeon).", "r²SCAN+U single point, 15 runs (12 atoms): from 6 s (60 k-points, light settings) to 49 s (60 k-points, spin-polarised, light settings) on 4 vCPUs, summing to 3.9 min.", "r²SCAN+U single point, 23 runs (spin-polarised): from 6 s (24 atoms, 30 k-points, light settings) to 33 s (24 atoms, 108 k-points) on 16 vCPUs, summing to 4.7 min.", "r²SCAN+U relaxation, 9 runs (spin-polarised): from 8 s (12 atoms, 36 k-points, 2 steps) to 45 s (12 atoms, 60 k-points, 22 steps) on 16 vCPUs (Intel Xeon), summing to 4.0 min.", "r²SCAN+U single point with band energies, 3 runs (12 atoms, 216 k-points, spin-polarised): from 13 s (bands at 30 k-points) to 34 s (bands at 186 k-points) on 16 vCPUs, summing to 69 s.", "r²SCAN+U single point with band energies (12 atoms, 40 k-points, bands at 15 k-points, spin-polarised): 59 s on 4 vCPUs (Intel Xeon).", "r²SCAN+U+SOC single point with band energies (12 atoms, 40 k-points, bands at 15 k-points): 28 s on 16 vCPUs (Intel Xeon).", "Together these used 3.1 vCPU-hours."]}}